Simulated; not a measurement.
{"formula": "Co2Ni5Rh4", "space_group": "C2/m", "property": "plasma frequency and Fermi velocity", "method": {"name": "r²SCAN", "program": "The DFT code and BoltzTraP2 26.3.1", "known_error": "In our tests on 28 metals, its plasma frequencies missed the measured ones by 13% in the median and were mostly too high, most of all in the magnets Fe and FeSn, at 1.7 and 2.6 times the measured."}, "notes": ["BoltzTraP2 interpolated the bands from 3746 irreducible k-points. The sums over the Fermi surface are at 300 K, without spin–orbit coupling. The plasma frequency is Drude's, unscreened. All electrons are taken to have one mean free path λ, which isn't calculated. Correlations that make electrons heavier are left out.", "These are the figures of the magnetic order that is given, and can change much with that order.", "The remaining notes are on the crystal's structure and ground state.", "r²SCAN puts the magnetic metals Cr, Fe and Co too low in energy beside many of their compounds, so one that has been made can seem unstable, most of all where that element is among its competing phases.", "r²SCAN can give a metal moments that are too large, or that the real one lacks, and can choose the wrong order."], "caution": "The crystal's structure or ground state is in some doubt; see the notes after the results.", "structure": {"cell": {"a": 16.834, "b": 2.598, "c": 6.283, "beta": 106.08}, "sites": [["Co", "4i", 0.2731, 0, 0.1801], ["Ni", "2a", 0, 0, 0], ["Ni", "4i", 0.0936, 0, 0.734], ["Ni", "4i", 0.1847, 0, 0.4699], ["Rh", "4i", 0.3591, 0, 0.9044], ["Rh", "4i", 0.4529, 0, 0.6329]], "relaxed_in": "r²SCAN", "starting_structure": "a calculated one from the Alexandria database"}, "values": {"plasma_frequency_eV": 5.56, "rms_fermi_velocity_1e5_m_per_s": 4.2, "resistivity_times_mean_free_path_1e-16_ohm_m2": 8.22, "lowest_plasma_frequency_eV": 4.42, "highest_plasma_frequency_eV": 6.69, "resistivity_times_mean_free_path_along_best_axis_1e-16_ohm_m2": 5.42, "resistivity_times_mean_free_path_along_worst_axis_1e-16_ohm_m2": 14.2, "spin_polarisation_of_current_percent": 38}, "ground_state": {"method": "r²SCAN", "program": "dft", "energy_above_hull_meV_per_atom": 38, "magnetic_order": "ferromagnetic"}, "notes_on_the_results": {"notes": ["The plasma frequency is 6.69 eV along b, 5.32 at 13° from the normal to the ab plane and 4.42 at 13° from a, with a root mean square of 5.56.", "The resistivity times λ is 5.42 × 10⁻¹⁶ Ω m² along b, 9.11 at 2° from the normal to the ab plane and 14.2 at 2° from a, with a harmonic mean of 8.22.", "The mean plasma frequency is 4.62 eV for the majority spin and 3.09 eV for the minority spin, which add in squares. In these sums the two spins have 0.19 and 0.61 states per eV and atom, with root-mean-square velocities of 7.16 and 2.68 × 10⁵ m/s. With one relaxation time, the current's spin polarisation is 38%, in favour of the majority spin.", "The remaining notes are on the crystal's structure and ground state.", "The ground state leaves out spin–orbit coupling, which is strong on Rh, and can change or remove the moments, and with them the order and any gap."]}, "run_times": {"this_property": ["r²SCAN single point with band energies, 21 runs (11 atoms, 784 k-points, spin-polarised): from 39 s (bands at 180 k-points) to 1.7 min (bands at 340 k-points) on 16 vCPUs, summing to 21 min.", "BoltzTraP2, band interpolation and Boltzmann transport, 3 runs (11 atoms, 27 bands): from 28 s (180 irreducible k-points) to 51 s (494 irreducible k-points) on 4 vCPUs (AMD EPYC), summing to 1.9 min.", "BoltzTraP2, band interpolation and Boltzmann transport (11 atoms, 27 bands, 3,746 irreducible k-points): 48 s on 32 vCPUs (AMD EPYC).", "Together these used 6.2 vCPU-hours."]}}